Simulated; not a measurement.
{"formula": "C4H8O2S2", "space_group": "P2_1/c", "property": "effective masses", "method": {"name": "r²SCAN+rVV10 without spin–orbit coupling or phonons, as the bare bands' conductivity masses, averaged over each edge's carriers at 300 K", "program": "The DFT code and BoltzTraP2 26.3.1"}, "notes": ["A carrier's mass is the harmonic mean over directions.", "The distance to the next band is the least at one k-point, among the states within 0.1 eV of the edge.", "Coordinates of k are in the reciprocal axes of the conventional cell.", "The remaining notes are on the crystal's structure and ground state.", "In a crystal of molecules, the gap in r²SCAN+rVV10 was typically 35 to 45% narrower than by G₀W₀ in our tests."], "caution": "Some of these results are doubtful; see the notes after them.", "values": {"electron_mass_mₑ": 1.8, "electron_masses_by_direction_mₑ": {"at 5° from a": 1.0, "at 5° from the normal to the ab plane": 2.7, "along b": 3.3}, "electron_density_of_states_mass_mₑ": 2.4, "effective_density_of_conduction_states_at_300_K_per_cm3": 9.1e+19, "conduction_bottom_at": "Γ", "distance_to_the_next_conduction_band_eV": 0.3, "hole_mass_mₑ": 4.5, "hole_masses_by_direction_mₑ": {"along b": 3.6, "along [10−1]": 3.9, "at 22° from [101]": 7.7}, "hole_density_of_states_mass_mₑ": 4.5, "effective_density_of_valence_states_at_300_K_per_cm3": 2.4e+20, "valence_top_at": "zone-boundary point k = (0.5, 0, 0)", "distance_to_the_next_valence_band_eV": 0.0}, "structure": {"cell": {"a": 6.244, "b": 6.312, "c": 8.949, "beta": 119.26}, "sites": [["C", "4e", 0.1211, 0.2221, 0.0605], ["C", "4e", 0.2752, 0.0258, 0.1379], ["H", "4e", 0.1115, 0.2309, 0.4398], ["H", "4e", 0.1903, 0.1461, 0.6509], ["H", "4e", 0.2591, 0.5368, 0.7459], ["H", "4e", 0.4677, 0.0596, 0.1788], ["O", "4e", 0.1791, 0.593, 0.326], ["S", "4e", 0.1938, 0.6893, 0.4852]], "relaxed_in": "r²SCAN+rVV10", "starting_structure": "a measured one from the Crystallography Open Database"}, "ground_state": {"method": "r²SCAN+rVV10", "program": "dft", "energy_above_hull_meV_per_atom": 204, "magnetic_order": "none"}, "notes_on_the_results": {"on_the_method": {"known_error": "We have no test on crystals of molecules or on bands as narrow as its holes', whose masses depend strongly on the functional, and whose real carriers often hop as small polarons."}}, "run_times": {"this_property": ["r²SCAN+rVV10 single point with band energies, 6 runs (32 atoms, 30 k-points): from 6 s (bands at 19 k-points) to 16 s (bands at 320 k-points) on 16 vCPUs (AMD EPYC), summing to 74 s.", "BoltzTraP2, band interpolation and Boltzmann transport (32 atoms, 6 bands, 578 irreducible k-points): 25 s on 4 vCPUs (AMD EPYC).", "Together these used 21 vCPU-minutes."]}}